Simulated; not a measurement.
{"formula": "La3IrC4", "space_group": "C2/m", "property": "Mössbauer parameters", "of": {"nucleus": "193Ir"}, "method": {"name": "r²SCAN", "program": "dft", "known_error": "These runs use's own PAW data, which differ from the ground state's."}, "notes": ["Spin–orbit coupling is left out, which can move the gradients at and beside Ir. In our tests it moved some heavy elements' by next to nothing, and Bi's in Bi₂Se₃ by over half."], "structure": {"cell": {"a": 16.858, "b": 3.888, "c": 4.457, "beta": 98.9}, "sites": [["La", "2a", 0, 0, 0], ["La", "4i", 0.1752, 0, 0.7126], ["Ir", "2d", 0, 0.5, 0.5], ["C", "4i", 0.3301, 0, 0.7751], ["C", "4i", 0.3993, 0, 0.6685]], "relaxed_in": "r²SCAN", "starting_structure": "a calculated one from the Alexandria database"}, "values": {"sites": {"Ir": {"isomer_shift_mm_per_s": 1.92, "quadrupole_splitting_mm_per_s": -9.28, "Vzz_1e21_V_per_m2": -59.7, "asymmetry": 0.22, "Vzz_axis": "towards a neighbouring C"}}}, "ground_state": {"method": "r²SCAN", "program": "dft", "energy_above_hull_meV_per_atom": 5, "magnetic_order": "none"}, "notes_on_the_results": {"notes": ["The parameters are for atoms at rest. Velocities are for the γ ray of 73 keV. The splitting has the sign of eQVzz, for the ground level's tabulated quadrupole moment Q of +751 mb (Stone, IAEA, INDC(NDS)-0833, 2021).", "By Löwdin's projections in the DFT code, Ir's d orbitals hold 7.85 electrons, and dxy + dx²−y² − (dxz + dyz)/2 − dz² is +0.58, with z along the axis of Vzz. These counts move charge from anions to cations, so they compare only between sites with like neighbours, and to about 0.03 electron. A positive imbalance makes Vzz more positive, but uneven p orbitals, which aren't counted, often outweigh it.", "The isomer shift is against Ir metal, from the density at the nucleus by a straight line that is fitted to the measured shifts of 7 sites. So few sites make the known error itself unsure, and five of them are complex ions, which we calculated in salts of our own choice.", "The remaining notes are on the crystal's structure and ground state.", "The crystal's relaxation began in space group P-1 with 8 atoms in the primitive cell, and ended within 0.03 Å of the higher symmetry of space group C2/m."]}, "run_times": {"this_property": ["r²SCAN single point with electric field gradients (8 atoms, 2,880 k-points): 69 s on 16 vCPUs (Intel Xeon).", "r²SCAN single point with electric field gradients on a coarser k-mesh as a check (8 atoms, 1,372 k-points): 2.6 min on 4 vCPUs (Intel Xeon).", "r²SCAN single point (8 atoms, 630 k-points): 15 s on 16 vCPUs (AMD EPYC).", "Together these used 33 vCPU-minutes."]}}